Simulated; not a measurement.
{"formula": "Ti4CP2N", "space_group": "P-3m1", "property": "Bader charges", "method": {"name": "r²SCAN, with Bader's analysis of the density", "program": "our DFT code", "known_error": "In our tests on over 100 crystals, our DFT code's and VASP's mean charges of an element differed by 0.01 e in the median, and by about 0.3 e at most, in perchlorates, where our DFT code's match a calculation with all the electrons."}, "notes": ["A Bader charge is not an oxidation state: in a salt it's usually smaller, and in an alloy it also counts how the atoms share the space.", "Our own script averages the atoms' charges, and gives any maximum of the density on a bond between two like atoms of a non-metal or metalloid to those atoms.", "Electrons between the atoms, as in an electride, count as an atom's unless the density has a maximum there."], "values": {"mean_charges_e": {"Ti": 1.63, "C": -1.97, "P": -1.36, "N": -1.86}, "mean_basin_volumes_Å3": {"Ti": 8.7, "C": 13.5, "P": 19.3, "N": 12.2}}, "structure": {"cell": {"a": 3.174, "c": 11.339}, "sites": [["Ti", "2d", "1/3", "2/3", 0.1021], ["Ti", "2d", "1/3", "2/3", 0.4012], ["C", "1a", 0, 0, 0], ["P", "2d", "1/3", "2/3", 0.747], ["N", "1b", 0, 0, 0.5]], "relaxed_in": "r²SCAN", "starting_structure": "a calculated one from the Open Quantum Materials Database"}, "ground_state": {"method": "r²SCAN", "program": "our DFT code", "energy_above_hull_meV_per_atom": 60, "magnetic_order": "none"}, "run_times": {"this_property": ["Our DFT code, r²SCAN single point with Bader charges (8 atoms, 1,215 k-points): 19 s on 4 vCPUs (Intel Xeon)."]}}